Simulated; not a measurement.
{"formula": "K2H2P2O6·H2O", "space_group": "P2_1/c", "property": "relaxed structure and formation energy", "method": {"name": "r²SCAN", "program": "dft", "known_error": "On oxides and halides in our tests, it missed measured formation enthalpies by 0.07 eV per atom and volumes by 1% on average. Its competing phases and elements may have used any of our builds. Put on one zero, their energies agreed within 0.13 meV per atom in nine of ten, but about one magnetic run in fifty ended in another state."}, "notes": ["The hull is built from a list of measured and predicted phases of these elements, in the same method. Most of those were relaxed by a learned potential and then loosely by DFT, which in a few left the potential's cell as it was.", "The formation energy leaves out zero-point energy, which matters with so much hydrogen.", "A label such as K1 counts that element's sites, in the structure's order.", "The formation energy is relative to bcc K, H₂ molecules, black P (measured enthalpies usually start from red P or else from white P, which lies higher) and O₂ molecules.", "Our list of phases has no other structure of this formula, so none was compared.", "The gap in r²SCAN is typically 20 to 30% too narrow, by our tests."], "structure": {"cell": {"a": 10.052, "b": 7.667, "c": 14.04, "beta": 133.16}, "sites": [["K", "4e", 0.0016, 0.0074, 0.2263], ["K", "4e", 0.4661, 0.7236, 0.3933], ["H", "4e", 0.0893, 0.6919, 0.1152], ["H", "4e", 0.1164, 0.2201, 0.483], ["H", "4e", 0.2898, 0.5082, 0.6422], ["H", "4e", 0.3004, 0.0404, 0.6525], ["P", "4e", 0.3291, 0.7426, 0.5721], ["P", "4e", 0.3731, 0.2473, 0.2911], ["O", "4e", 0.011, 0.215, 0.3898], ["O", "4e", 0.2461, 0.7083, 0.9377], ["O", "4e", 0.2782, 0.6528, 0.1356], ["O", "4e", 0.2823, 0.9572, 0.069], ["O", "4e", 0.3112, 0.1406, 0.8424], ["O", "4e", 0.3126, 0.1735, 0.6608], ["O", "4e", 0.3155, 0.0575, 0.2617]], "relaxed_in": "r²SCAN", "before_relaxation": {"source": "a measured one from the Crystallography Open Database", "space_group": "P2_1/c", "cell": {"a": 10.021, "b": 7.645, "c": 14.045, "beta": 133.3}, "sites": [["K", "4e", 0.0021, 0.0079, 0.2272], ["K", "4e", 0.4675, 0.725, 0.3932], ["H", "4e", 0.0766, 0.699, 0.1173], ["H", "4e", 0.1074, 0.221, 0.4693], ["H", "4e", 0.2869, 0.5125, 0.628], ["H", "4e", 0.2984, 0.0647, 0.6525], ["P", "4e", 0.3293, 0.7429, 0.5714], ["P", "4e", 0.3725, 0.2469, 0.2912], ["O", "4e", 0.0122, 0.2163, 0.3892], ["O", "4e", 0.2465, 0.7073, 0.9374], ["O", "4e", 0.278, 0.6522, 0.1347], ["O", "4e", 0.2828, 0.9567, 0.0686], ["O", "4e", 0.3102, 0.1419, 0.8427], ["O", "4e", 0.3134, 0.1736, 0.6622], ["O", "4e", 0.3156, 0.0567, 0.262]]}}, "values": {"formation_energy_eV_per_atom": -1.816, "energy_above_hull_meV_per_atom": 52, "cohesive_energy_eV_per_atom": 4.33, "band_gap_eV": 5.74, "gap_is_direct": true, "least_direct_gap_eV": 5.74, "density_g_per_cm3": 2.16, "volume_Å3_per_atom": 13.16, "magnetic_order": "none", "dimensions_of_bonding": 3, "is_polar": false, "nearest_neighbours_Å": {"H–O": 0.97, "P–O": 1.5, "K–O": 2.72}, "neighbours": {"K1": "8 O (7 at 2.72 to 3.04 and 1 at 3.56 Å)", "K2": "7 O at 2.73 to 3.04 Å [1 more O at 3.57 Å]", "H1 and H3": "1 O at 0.98 to 1.01 Å, facing 1 O at 1.59 to 1.74 Å (O–H···O 175 to 176°)", "H2": "1 O at 0.97 Å, facing 1 O at 1.87 Å (O–H···O 167°)", "H4": "1 O at 1.03 Å, facing 1 O at 1.49 Å (O–H···O 178°)", "P1 and P2": "3 O at 1.50 to 1.60 Å and 1 P at 2.19 Å", "O1": "2 H at 0.97 and 0.98 Å (103° apart) and 2 K at 2.72 and 2.74 Å (K–O–K 91°)", "O2": "1 P at 1.50 Å and 3 K (1 at 2.73, 1 at 2.76 and 1 at 2.90 Å)", "O3": "1 H at 1.49 Å (bonded to another atom), 1 P at 1.52 Å and 1 K at 2.76 Å", "O4": "1 H at 1.01 Å, 1 P at 1.59 Å and 2 K at 3.00 and 3.04 Å", "O5": "1 P at 1.50 Å and 4 K (3 at 2.80 to 3.04 and 1 at 3.56 Å)", "O6": "1 H at 1.03 Å, 1 P at 1.60 Å and 1 K at 2.91 Å", "O7": "1 P at 1.52 Å and 2 K at 2.86 and 2.90 Å"}, "shortest_distances_of_other_pairs_Å": {"K–P": 3.54, "K–K": 3.89}, "lowest_mixture_of_other_formulas": [{"formula": "KH2PO4", "space_group": "Fdd2", "share_of_atoms": 0.8, "formation_energy_eV_per_atom": -1.964, "structure_is_from": "the Materials Project"}, {"formula": "K2HPO4", "space_group": "Pna2_1", "share_of_atoms": 0.133, "formation_energy_eV_per_atom": -2.211}, {"formula": "PH3", "space_group": "Pnma", "share_of_atoms": 0.067, "formation_energy_eV_per_atom": -0.032, "structure_is_from": "our own calculations"}], "energy_above_that_mixture_meV_per_atom": 52}, "measured": ["Measured at 100 K: a = 10.021 Å, b = 7.645 Å, c = 14.045 Å and β = 133.30° (Szafranowska et al., Acta Crystallographica C, 2012; COD 2018710). The relaxed volume is 0.8% larger. In the measured cell, the relaxed fractional coordinates put every atom but H within 0.03 Å of its measured place, and every H within 0.19 Å. A measured place of H is often rough, above all where it was found with X-rays, which hardly see H and put it too near the atom that it is bonded to.", "Measured: volume 13.05 Å³/atom (100 K, diffraction)."], "notes_on_the_results": {"notes": ["DFT reaches this structure both by itself and after a learned potential has taken the relaxation's first steps. No distortion of lower symmetry was looked for, except any that an order of spins or orbitals brings, so the crystal may be unstable against one.", "The relaxed crystal is itself among the listed phases, one from the Materials Project, and the Materials Project or the COD lists a sample in its space group.", "No moments survive from a start with parallel spins.", "The band gap is direct, at Γ."]}, "run_times": {"relaxation_and_ground_state": ["The learned potential PET-MAD, first guess at the structure, which DFT may not use (60 atoms): 16 s on 4 vCPUs (Intel Xeon).", "r²SCAN single point, 3 runs (60 atoms): from 16 s (18 k-points, spin-polarised) to 19 s (54 k-points) on 16 vCPUs (AMD EPYC), summing to 54 s.", "r²SCAN relaxation, 2 runs (60 atoms): 22 s (12 k-points, 10 steps) and 30 s (18 k-points, 11 steps) on 16 vCPUs (AMD EPYC).", "r²SCAN single point with band energies, 2 runs (60 atoms, 18 k-points): 12 s (bands at 5 k-points) and 38 s (bands at 58 k-points) on 16 vCPUs (AMD EPYC).", "Together these used 43 vCPU-minutes."]}}